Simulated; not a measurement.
{"formula": "ZrCoAs", "space_group": "Pnma", "property": "relaxed structure and formation energy", "method": {"name": "r²SCAN", "program": "dft", "known_error": "On magnetic metals in our tests, it missed measured formation enthalpies by 0.08 eV per atom and volumes by 2% on average. Its competing phases and elements may have used any of our builds. Put on one zero, their energies agreed within 0.13 meV per atom in nine of ten, but about one magnetic run in fifty ended in another state."}, "notes": ["A learned potential took the relaxation's first steps, and DFT finished it. No distortion of lower symmetry was looked for, except any that an order of spins or orbitals brings, so the crystal may be unstable against one.", "The hull is built from a list of measured and predicted phases of these elements, in the same method. Most of those were relaxed by a learned potential and then loosely by DFT, which in a few left the potential's cell as it was.", "In our tests the cohesive energies of 22 transition metals missed by 0.4 eV per atom on average, and a compound carries its elements' errors in proportion.", "The formation energy is relative to ω-Zr (lower in r²SCAN than its usual form), ferromagnetic fcc Co (lower in r²SCAN than its usual form) and black As (not its usual form).", "r²SCAN puts the magnetic metals Cr, Fe and Co too low in energy beside many of their compounds, so one that has been made can seem unstable, most of all where that element is among its competing phases. In our tests, the formation energies of CoSb, Co₂P, Zr₂Co, HfCo₂, FeGe, FeSi and Cr₃Si lay about 0.1 to 0.2 eV per atom above measured ones, but those of Pt's alloys with Cr or Fe (CrPt₃, FePt, FePt₃ and Fe₃Pt) lay about as far below."], "caution": "Some of these results are doubtful; see the notes after them.", "values": {"formation_energy_eV_per_atom": -0.856, "energy_above_hull_meV_per_atom": 35, "cohesive_energy_eV_per_atom": 5.28, "band_gap_eV": 0.0, "states_at_fermi_level_per_eV_per_atom": 0.19, "unenhanced_sommerfeld_coefficient_mJ_per_K2_per_mol_of_atoms": 0.45, "density_g_per_cm3": 8.27, "volume_Å3_per_atom": 15.07, "magnetic_order": "antiferromagnetic", "kind_of_order_is_decided_in_this_method": false, "net_moment_μB_per_formula_unit": 0.0, "dimensions_of_bonding": 3, "is_polar": false, "nearest_neighbours_Å": {"Co–As": 2.38, "Zr–As": 2.74}, "neighbours": {"Zr": "5 As (3 at 2.74 and 2 at 2.77 Å), 6 Co (3 at 2.81, 1 at 3.07 and 2 at 3.11 Å) and 4 Zr (2 at 3.35 and 2 at 3.38 Å) [1 more As at 3.45 Å]", "Co": "4 As (2 at 2.38, 1 at 2.41 and 1 at 2.51 Å), 2 Co at 2.78 Å and 6 Zr (3 at 2.81, 1 at 3.07 and 2 at 3.11 Å) [CoAs₄ tetrahedron, angles 102 to 114°]", "As": "4 Co (2 at 2.38, 1 at 2.41 and 1 at 2.51 Å) and 5 Zr (3 at 2.74 and 2 at 2.77 Å)"}, "lowest_mixture_of_other_formulas": [{"formula": "ZrAs", "space_group": "P6_3/mmc", "share_of_atoms": 0.667, "formation_energy_eV_per_atom": -1.332, "structure_is_from": "the Materials Project"}, {"formula": "Co", "share_of_atoms": 0.333}], "energy_above_that_mixture_meV_per_atom": 32}, "structure": {"cell": {"a": 6.517, "b": 3.842, "c": 7.223}, "sites": [["Zr", "4c", 0.0158, 0.25, 0.1891], ["Co", "4c", 0.137, 0.25, 0.5628], ["As", "4c", 0.271, 0.25, 0.888]], "relaxed_in": "r²SCAN", "before_relaxation": {"source": "a calculated one from the Materials Cloud three-dimensional crystals database, as copied in the data set Massive Atomic Diversity", "space_group": "Pnma", "cell": {"a": 6.458, "b": 3.803, "c": 7.206}, "sites": [["Zr", "4c", 0.018, 0.25, 0.1873], ["Co", "4c", 0.1375, 0.25, 0.5627], ["As", "4c", 0.2702, 0.25, 0.8856]]}}, "notes_on_the_results": {"notes": ["The states at the Fermi level are averaged over about 0.1 eV. Its bands overlap so little that this average may be what gives it most of them, so they and the Sommerfeld coefficient are only rough.", "Through its 5 As, Zr shares edges with 6 Zr and 6 Co, and corners with 8 Zr (Zr–As–Zr 136°) and 8 Co. Through its 4 As, Co shares edges with 6 Zr and 2 Co, and corners with 8 Zr and 8 Co (Co–As–Co 108 to 126°).", "The crystal lies 35 meV per atom above another structure of this formula, one built by analogy with a form of ZrIrAs, in space group F-43m. That structure has a formation energy of −0.890 eV per atom and 16.3 Å³ per atom, and is listed with 3 atoms in its primitive cell. On its own mesh of k-points, that structure's gap is 1.4 eV in r²SCAN.", "The relaxed crystal is itself among the listed phases, one built by analogy with a form of ZrNiAs.", "The magnetic order is undecided, since the lowest states are too close to rank with confidence. DFT often gives a metal weak moments that the real one lacks, so this one's may not be real.", "It has no gap, as the valence and conduction bands overlap, by at least 0.15 eV.", "Its bands, in r²SCAN, touch or overlap only slightly, and that functional can close a real gap."]}, "run_times": {"relaxation_and_ground_state": ["r²SCAN single point, 7 runs (12 atoms): from 14 s (54 k-points, spin-polarised) to 29 s (500 k-points) on 4 vCPUs (AMD EPYC), summing to 2.1 min.", "r²SCAN single point, 11 runs (spin-polarised): from 12 s (12 atoms, 240 k-points, light settings) to 84 s (24 atoms, 128 k-points, light settings) on 16 vCPUs, summing to 6.8 min.", "r²SCAN relaxation, 4 runs (12 atoms): from 14 s (224 k-points, 5 steps) to 88 s (500 k-points, spin-polarised, 6 steps) on 16 vCPUs, summing to 2.8 min.", "r²SCAN single point, 3 runs (spin-polarised, light settings): from 2.0 min (24 atoms, 135 k-points) to 3.7 min (24 atoms, 120 k-points) on 16 vCPUs, summing to 8.2 min.", "r²SCAN single point with band energies, 3 runs (12 atoms, 500 k-points, spin-polarised): from 37 s (bands at 60 k-points) to 1.7 min (bands at 361 k-points) on 16 vCPUs, summing to 3.0 min.", "Together these used 5.7 vCPU-hours."]}}